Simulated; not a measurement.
{"material": "GaN with compensating vacancies on 4.17% of the cation sites and compensating vacancies on 4.17% of the N sites, stress-free", "wanted": "its permittivity, stiffness and piezoelectric constants", "series": ["Wurtzites with 2 anion vacancies and 2 cation vacancies, in a cell of 48 formula units, stress-free: the host changes", "GaN with n anion vacancies and n cation vacancies, in a cell of 48 formula units, stress-free: the number n changes"], "method": "Plane-wave PAW DFT in our DFT code, at 0 K, in a neutral periodic cell of 48 formula units, Ga46N46, with a smooth cutoff centred at 570 eV (510 in HSE06). Structures were searched with the learned potential PET-MAD, and relaxed on the forces of r²SCAN+rVV10. Vacancies and guest anions are on the lowest sites that a search of the stress-free phase found. The cell's a and c are relaxed, and it keeps its hexagonal shape. Values in r²SCAN, PBEsol, LDA and HSE06 are each relaxed again in that functional, on its own lattice. Gaps are between the last filled and the first empty level on four k-points that include Γ, after a search for lower electronic states. Optical permittivities and Born charges are by perturbation theory, on k-points that our DFT code refines. The ions' harmonic response, the stiffness and the Berry phases are by finite differences on a shifted 2×2×2 k-mesh, and in HSE06 on those four points.", "definitions": "Permittivities are relative and at fixed strain, stiffnesses are at fixed field, and piezoelectric constants are the proper ones. All are those of one domain, with no part from moving walls, hopping defects or a change of phase. Axis 3 is c, from a cation to the anion that it bonds along c, and the tensors are averaged about it. d33f = e33/C33 and e31f = e31 − e33·C13/C33 are a clamped film's, kt² = e33²/(e33² + ε₀·ε33·C33), and the sound speed is the longitudinal one at open circuit. The effective polar frequency is that at which one vibration with all the Born charges' strength would give the ions' part of the permittivity. The shifts are means along axis 3, for a field or a strain along it, and linearity is tested only there. Coordinations are Hoppe's effective ones.", "known_errors": ["Mean errors of r²SCAN+rVV10 against measurements at room temperature, with marks that were set beforehand: undoped wurtzites' stiffness, 5% on 15 values (mark 10%); undoped wurtzites' piezoelectric constants, 17% on 6 values (mark 20%); undoped wurtzites' static permittivity, 8% on 5 values (mark 15%); d33 in wurtzite alloys other than AlScN, 57% on 4 values (mark 30%), which misses; their gain in d33, 37% on 6 changes with doping (mark 50%); wurtzites' optical permittivity, 12% on 11 values (mark 10%) and 37% on 5 changes with doping (mark 50%), which misses.", "For GaN alone, the sizes were off by these amounts: static permittivity +0 to +1% (2 values); stiffness −2 to +5% (5 values); optical permittivity +1% (1 value).", "Most alloys' measured values are films' or resonators', and laboratories differ by up to about half, so that error may not all be the method's. Strained films, GaN's piezoelectric constants and hosts other than AlN, GaN and ZnO weren't checked against measurements.", "Against denser k-meshes, in three alloys, the semilocal permittivities, stiffnesses and e33 moved by 0.2% at most, and the shears' e by under 2%.", "In 8 polar cells VASP, along our DFT code's patterns of shifts, differed on average by 12.6% in the ions' part of ε33, 1.2% in e33 and 0.3% in C33.", "In 12 nitride alloys, the standard deviation between two or three quasi-random arrangements was 0 to 8% in e33, 1 to 12% in d33f and 0 to 5% in ε33."], "phases": {"wurtzite": {"static_permittivity_33": {"r²SCAN+rVV10": 11.65, "r²SCAN": 11.85, "PBEsol": 12.67, "LDA": 12.21, "HSE06": 12.01}, "static_permittivity_11": {"r²SCAN+rVV10": 9.71, "r²SCAN": 9.68, "PBEsol": 10.38, "LDA": 10.04, "HSE06": 9.15}, "optical_permittivity_33": {"r²SCAN+rVV10": 5.62, "r²SCAN": 5.57, "PBEsol": 6.18, "LDA": 5.98, "HSE06": 5.13}, "optical_permittivity_11": {"r²SCAN+rVV10": 5.6, "r²SCAN": 5.54, "PBEsol": 6.15, "LDA": 6.0, "HSE06": 5.07}, "e33_C_per_m2": {"r²SCAN+rVV10": 0.57, "r²SCAN": 0.53, "PBEsol": 0.52, "LDA": 0.56, "HSE06": 0.56}, "e31_C_per_m2": {"r²SCAN+rVV10": -0.69, "r²SCAN": -0.67, "PBEsol": -0.72, "LDA": -0.76, "HSE06": -0.75}, "e15_C_per_m2": {"r²SCAN+rVV10": -0.3, "r²SCAN": -0.27, "PBEsol": -0.28, "LDA": -0.31, "HSE06": -0.27}, "d33_pm_per_V": {"r²SCAN+rVV10": 2.8, "r²SCAN": 2.6, "PBEsol": 2.9, "LDA": 2.9, "HSE06": 2.9}, "d31_pm_per_V": {"r²SCAN+rVV10": -2.1, "r²SCAN": -2.1, "PBEsol": -2.3, "LDA": -2.3, "HSE06": -2.3}, "d15_pm_per_V": {"r²SCAN+rVV10": -3.9, "r²SCAN": -3.5, "PBEsol": -3.9, "LDA": -4.1, "HSE06": -3.4}, "d33f_pm_per_V": {"r²SCAN+rVV10": 1.74, "r²SCAN": 1.61, "PBEsol": 1.68, "LDA": 1.69, "HSE06": 1.71}, "e31f_C_per_m2": {"r²SCAN+rVV10": -0.83, "r²SCAN": -0.8, "PBEsol": -0.85, "LDA": -0.91, "HSE06": -0.89}, "thickness_coupling_kt2_percent": {"r²SCAN+rVV10": 1.0, "r²SCAN": 0.8, "PBEsol": 0.8, "LDA": 0.9, "HSE06": 0.9}, "C33_GPa": {"r²SCAN+rVV10": 330, "r²SCAN": 327, "PBEsol": 310, "LDA": 332, "HSE06": 329}, "C11_GPa": {"r²SCAN+rVV10": 312, "r²SCAN": 310, "PBEsol": 293, "LDA": 312, "HSE06": 315}, "C12_GPa": {"r²SCAN+rVV10": 118, "r²SCAN": 114, "PBEsol": 109, "LDA": 118, "HSE06": 114}, "C13_GPa": {"r²SCAN+rVV10": 84, "r²SCAN": 81, "PBEsol": 78, "LDA": 84, "HSE06": 84}, "C44_GPa": {"r²SCAN+rVV10": 77, "r²SCAN": 78, "PBEsol": 73, "LDA": 76, "HSE06": 80}, "sound_speed_along_c_km_per_s": {"r²SCAN+rVV10": 7.56, "r²SCAN": 7.54, "PBEsol": 7.35, "LDA": 7.5, "HSE06": 7.58}, "gap_eV": {"r²SCAN+rVV10": 0.91, "r²SCAN": 0.97, "PBEsol": 0.64, "LDA": 0.7, "HSE06": 1.89}, "lattice_constants_A": {"r²SCAN+rVV10": [3.188, 5.198], "r²SCAN": [3.195, 5.21], "PBEsol": [3.194, 5.21], "LDA": [3.164, 5.163], "HSE06": [3.198, 5.205]}, "what_explains_them_in_r²SCAN+rVV10": {"c_over_a": 1.63, "mean_u": 0.3822, "least_and_most_buckling_of_a_column_A": [0.27, 0.7], "volume_per_cation_site_A3": 22.87, "density_g_per_cm3": 5.826, "by_element": {"Ga": {"coordination": 3.8, "bond_A": 1.934, "bader_charge_e": 1.66, "born_charge_11_33_e": [2.61, 2.69], "shift_against_N_pm_per_MV_per_cm": 0.31, "shift_against_N_pm_per_percent_of_strain": 0.68}, "N": {"coordination": 3.8, "bond_A": 1.934, "bader_charge_e": -1.66, "born_charge_11_33_e": [-2.61, -2.69]}}, "largest_shear_stress_that_the_held_shape_leaves_GPa": 0.4, "vacancies'_and_guest_anions'_sites": [{"what": "cation vacancy", "bonded_sites": ["N", "N", "N", "vacancy"], "nearest_vacancy_A": 1.9}, {"what": "cation vacancy", "bonded_sites": ["N", "N", "vacancy", "vacancy"], "nearest_vacancy_A": 1.9}, {"what": "anion vacancy", "bonded_sites": ["Ga", "Ga", "vacancy", "vacancy"], "nearest_vacancy_A": 1.9}, {"what": "anion vacancy", "bonded_sites": ["Ga", "Ga", "Ga", "vacancy"], "nearest_vacancy_A": 1.9}], "effective_polar_frequency_11_33_per_cm": [544, 465], "ions'_part_of_the_permittivity_33": {"linear": 6.03, "between fields of ±1 MV/cm": 6.04}, "with_the_ions_clamped": {"e33_C_per_m2": -0.76, "C33_GPa": 408}, "ions'_part_of_e33_C_per_m2": {"linear": 1.34, "between strains of ±0.5%": 1.34}}}}, "changes": {"from": "GaN, stress-free", "the wurtzite phase's static permittivity along c": {"r²SCAN+rVV10": 1.11, "r²SCAN": 1.22, "PBEsol": 1.48, "LDA": 1.51, "HSE06": 1.73, "methods_agree_on_the_sign": "yes"}, "the wurtzite phase's e33, in C/m²": {"r²SCAN+rVV10": -0.22, "r²SCAN": -0.2, "PBEsol": -0.23, "LDA": -0.25, "HSE06": -0.21, "methods_agree_on_the_sign": "yes"}, "the wurtzite phase's d33 with its plane clamped, in pm/V": {"r²SCAN+rVV10": -0.22, "r²SCAN": -0.21, "PBEsol": -0.28, "LDA": -0.29, "HSE06": -0.21, "methods_agree_on_the_sign": "yes"}, "the wurtzite phase's thickness coupling kt², in %": {"r²SCAN+rVV10": -0.6, "r²SCAN": -0.6, "PBEsol": -0.7, "LDA": -0.8, "HSE06": -0.7, "methods_agree_on_the_sign": "yes"}, "the wurtzite phase's C33, in GPa": {"r²SCAN+rVV10": -74, "r²SCAN": -72, "PBEsol": -72, "LDA": -77, "HSE06": -72, "methods_agree_on_the_sign": "yes"}}, "r²SCAN+rVV10_structure_of_the_wurtzite_phase": {"cell_A": [[9.563, 0.0, 0.0], [0.0, 11.042, 0.0], [0.0, 0.0, 10.395]], "fractional_positions": {"Ga": "0.0046 0.0051 0.0033; 0.1695 0.2544 0.0011; 0.0031 0.1770 0.2543; 0.1777 0.4176 0.2502; 0.0063 0.0067 0.5051; 0.1703 0.2556 0.5025; 0.0028 0.1725 0.7529; 0.1706 0.4199 0.7513; 0.0031 0.5005 0.0015; 0.1662 0.7540 0.0025; 0.0440 0.6505 0.2643; 0.1651 0.9187 0.2550; 0.0030 0.5002 0.5017; 0.1749 0.7543 0.5023; 0.0059 0.6674 0.7459; 0.1691 0.9210 0.7534; 0.3344 0.0044 0.0017; 0.5021 0.2564 0.0035; 0.3351 0.1741 0.2523; 0.5029 0.4328 0.2494; 0.3330 0.0058 0.5045; 0.5023 0.2570 0.5006; 0.3364 0.1722 0.7527; 0.5023 0.4206 0.7503; 0.3360 0.5014 0.0063; 0.5000 0.7503 0.9546; 0.5002 0.9475 0.2664; 0.3370 0.5083 0.4951; 0.5018 0.7487 0.4960; 0.3315 0.6674 0.7428; 0.5020 0.9237 0.7486; 0.6691 0.0044 0.0006; 0.8362 0.2549 0.0027; 0.6691 0.1808 0.2528; 0.8309 0.4262 0.2510; 0.6697 0.0061 0.5060; 0.8359 0.2560 0.5024; 0.6692 0.1734 0.7531; 0.8355 0.4204 0.7515; 0.6687 0.4999 0.0062; 0.8372 0.7508 0.9619; 0.8389 0.9491 0.2648; 0.6688 0.5073 0.4944; 0.8356 0.7509 0.4979; 0.6703 0.6670 0.7337; 0.8378 0.9230 0.7488", "N": "0.0017 0.0104 0.1912; 0.1687 0.2498 0.1887; 0.0027 0.1716 0.4418; 0.1697 0.4195 0.4389; 0.0034 0.0057 0.6916; 0.1696 0.2530 0.6902; 0.0022 0.1701 0.9404; 0.1685 0.4193 0.9379; 0.0050 0.4991 0.1893; 0.1266 0.7707 0.1776; 0.0058 0.6690 0.4425; 0.1686 0.9222 0.4417; 0.0031 0.5018 0.6885; 0.1671 0.7566 0.6917; 0.0037 0.6661 0.9355; 0.1692 0.9217 0.9401; 0.3337 0.0002 0.1905; 0.5018 0.2504 0.1903; 0.3361 0.1705 0.4401; 0.5029 0.4207 0.4386; 0.3351 0.0052 0.6913; 0.5027 0.2529 0.6891; 0.3366 0.1700 0.9407; 0.5025 0.4202 0.9364; 0.3349 0.4934 0.1849; 0.3355 0.6731 0.4527; 0.5028 0.9229 0.4442; 0.3355 0.5012 0.6881; 0.5012 0.7563 0.6994; 0.3302 0.6687 0.9379; 0.5026 0.9217 0.9418; 0.6690 0.9989 0.1897; 0.8372 0.2539 0.1904; 0.6699 0.1703 0.4400; 0.8364 0.4202 0.4392; 0.6702 0.0054 0.6921; 0.8361 0.2534 0.6902; 0.6693 0.1699 0.9413; 0.8369 0.4197 0.9383; 0.6704 0.4971 0.1849; 0.6706 0.6737 0.4567; 0.8378 0.9223 0.4430; 0.6698 0.4998 0.6874; 0.8401 0.7560 0.6927; 0.6698 0.6671 0.9352; 0.8365 0.9210 0.9420"}}, "run_times": ["one phase's search with PET-MAD, and its r²SCAN+rVV10 relaxations in our DFT code, 2 runs (92 atoms): 1,181 to 2,200 s each on 8 vCPUs (AMD EPYC, Intel Xeon).", "r²SCAN+rVV10 relaxations and responses to fields and strains, for 1 phase, in our DFT code (92 atoms): 114 s on one H100.", "the phases relaxed again in r²SCAN, in our DFT code, with steps from PET-MAD (92 atoms): 66 s on 8 vCPUs (Intel Xeon).", "r²SCAN relaxations and responses to fields and strains, for 1 phase, in our DFT code (92 atoms): 77 s on one H100.", "the phases relaxed again in PBEsol, in our DFT code, with steps from PET-MAD (92 atoms): 37 s on 8 vCPUs (Intel Xeon).", "PBEsol relaxations and responses to fields and strains, for 1 phase, in our DFT code (92 atoms): 66 s on one H100.", "the phases relaxed again in LDA, in our DFT code, with steps from PET-MAD (92 atoms): 48 s on 8 vCPUs (Intel Xeon).", "LDA relaxations and responses to fields and strains, for 1 phase, in our DFT code (92 atoms): 61 s on one H100.", "HSE06 relaxations and responses to fields and strains, for 1 phase, in our DFT code (92 atoms): 208 s on one H100."]}